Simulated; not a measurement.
{"step": "N2H4* → 2 NH2*", "covered_by": "NH*, 4 in the cell, or 3.9 a nm²", "face": "Ir(111)", "about": "Part of a network of reactions for the thermal atomic layer deposition of Ir on itself. The slab was cut from the crystal at rev-vdW-DF2's lattice (a = 3.859 Å), and is 11.1 Å thick, with its lowest 67% of atoms held. In rev-vdW-DF2's tests of this slab with Cl, CO and an adatom, a finer k-mesh than the energies' moved an energy of adsorption by up to 0.02 eV (1.0%), a wider cell (where the site was the same) by 0.05 eV (2.3%), and more held layers by 0.06 eV (2.9%), where the percentages are of those energies' mean size.", "method": "Plane-wave PAW DFT in our DFT code. rev-vdW-DF2 made the structures and vibrations, from starts that learned potentials proposed, and r²SCAN+rVV10, optB88-vdW and RPBE are single points on those structures. optB88-vdW is close kin to rev-vdW-DF2, so their agreement shows little. RPBE has no dispersion, so it binds large fragments too weakly, to the slab and to each other. A star marks what is adsorbed. Energies are electronic, with no zero-point energy unless they say so. PET-MAD ran with D3 dispersion. The slab is Ir96, with its lowest 64 atoms held, in a cell of 1.03 nm² by 27.5 Å, with a dipole correction. Its k-mesh is 2×2 shifted for structures and 3×3 shifted for energies, which are extrapolated from a Gaussian smearing of 0.2 eV. Each energy had a search for lower electronic states. rev-vdW-DF2's also tested for a magnet, and the other methods have spin only where it found one. In a bond or a structure the slab's atoms are marked (s) and the layer's (l), and z is from the slab's highest atom under the layer alone. Atoms count as bonded within 1.22 times the sum of their covalent radii plus 0.1 Å, and hollows of different stacking aren't told apart. Wavenumbers are with the slab held still, so by the reduced mass the stretch of a bond to one of its atoms is too low, by up to about half where that atom is much the lighter. The layer is held still too, so the stretch of a heavy atom's bond to one of its light atoms can be several times too low. The layer's copies are spectators, and whatever the equation names is added to them. Every structure has that same count, which stay whole on the slab but are arranged anew, and its energy is taken against the layer alone, as its own search arranged it, which needn't be the lowest way. What is added can squeeze the spectators into the rest of a small cell, which can cost more than on a wide face at this coverage. Only a metal atom that is added, bare or in a complex, may bond to spectators, and not if one of its ligands is their like. Any other bond to one counts as another species, and so as another step. Whether such a layer would form, or last at a process's temperature, isn't tested here. Each reactant and product is at its lowest found, in a cell of its own with the whole layer.", "the_layer_alone_in_rev-vdW-DF2": {"copies_by_their_bonds": {"N to 3 Ir": 4}}, "search": "The learned potential PET-MAD began 18 scans and 40 guesses with the bonds half made, tried tops in 64 further arrangements of the spectators, and refined the lowest. DFT tried 3 of its lowest paths, and a lower one may exist. Moves between sites, of the spectators too, are taken to be faster than the step.", "known_errors": ["Against 15 barriers of small molecules on Ru, Rh, Ir and NiAl, derived from measurements (three are those of functionals that match molecular beams, one of them RPBE), the mean absolute error was 0.41 eV (46% of the mean size) in rev-vdW-DF2, 0.50 (55%) in r²SCAN+rVV10, 0.35 (39%) in optB88-vdW and 0.16 (18%) in RPBE. On average rev-vdW-DF2 put the 7 from the gas 0.56 eV (77%) too low, the 5 splittings on the surface 0.29 eV (31%) too low and the 3 recombinations 0.28 eV (22%) too high. In rev-vdW-DF2, 29 differences between them of over 0.2 eV (0.87 on average) were 58% off, and 86% had the right sign. So rev-vdW-DF2 missed our pass mark (0.2 eV and 25%, with differences under 50% off and 85% right in sign). RPBE met it. Trends between faces are barely tested. No measured case had a halogen, a precursor or a large ligand, or was on Mo or a silicide.", "That check is of clean faces. Among spectators only two values were checked, water's binding among O on Ru and CO's barrier to burning among O on Rh (with 0.44 of a layer, against the measured 0.5), and the mean absolute error was 0.18 eV (20% of the mean size) in rev-vdW-DF2, 0.33 (37%) in r²SCAN+rVV10, 0.18 (21%) in optB88-vdW and 0.27 (30%) in RPBE. These are too few for a pass.", "A lower arrangement may exist. A fragment that is no step's reactant has seldom had such a start.", "Of 161 random states and tops on covered faces, a search twice as long from another seed found one lower by over 0.1 eV for 29 (18%), by 1.12 eV at most, and only a higher one for 25. It found one for 1 of the 2 that had none.", "In 14 random cases with no spin in the narrower cells, VASP's r²SCAN+rVV10 gave the saddles' heights over their two ends within 0.008 eV of this program's on average (1.0% of their mean size), and 0.04 eV at worst."], "outcome": "The top is a saddle that was converged on DFT's forces, with a negative curvature along its mode. DFT relaxations from its two sides gave the structures before and after it. Those could stop at 0.05 eV/Å, so either may be a shelf and no true minimum.", "top_above_the_reactants_eV": {"covered": {"rev-vdW-DF2": 0.37, "r²SCAN+rVV10": 0.4, "optB88-vdW": 0.4, "RPBE": 0.59, "range": "0.22 eV, 50% of their mean size (0.03 eV without RPBE)"}, "clean": {"rev-vdW-DF2": 0.23, "r²SCAN+rVV10": 0.32, "optB88-vdW": 0.18, "RPBE": 0.2}}, "top_above_the_free_molecule_eV": {"covered": {"rev-vdW-DF2": -0.87, "r²SCAN+rVV10": -1.06, "optB88-vdW": -0.83, "RPBE": 0.15, "range": "1.21 eV, 166% of their mean size (0.23 eV without RPBE)", "signs": "differ, but only by RPBE's"}, "clean": {"rev-vdW-DF2": -1.5, "r²SCAN+rVV10": -1.67, "optB88-vdW": -1.46, "RPBE": -0.54}}, "top_above_the_products_eV": {"covered": {"rev-vdW-DF2": 1.19, "r²SCAN+rVV10": 1.37, "optB88-vdW": 1.18, "RPBE": 1.16, "range": "0.21 eV, 17% of their mean size (0.19 eV without RPBE)"}, "clean": {"rev-vdW-DF2": 1.4, "r²SCAN+rVV10": 1.59, "optB88-vdW": 1.36, "RPBE": 1.32}}, "reaction_energy_eV": {"covered": {"rev-vdW-DF2": -0.82, "r²SCAN+rVV10": -0.97, "optB88-vdW": -0.79, "RPBE": -0.57, "range": "0.40 eV, 51% of their mean size (0.18 eV without RPBE)", "signs": "agree"}, "clean": {"rev-vdW-DF2": -1.17, "r²SCAN+rVV10": -1.27, "optB88-vdW": -1.18, "RPBE": -1.12}}, "rise_of_the_top_from_the_clean_face_eV": {"rev-vdW-DF2": 0.63, "r²SCAN+rVV10": 0.61, "optB88-vdW": 0.64, "RPBE": 0.69, "range": "0.08 eV, 12% of their mean size (0.03 eV without RPBE)", "signs": "agree"}, "rates": {"about": "By transition-state theory, at kT/h over the highest in free energy of the top and the two sides, with no tunnelling, diffusion or count of equivalent paths. Where two fragments meet, a constant is per site, and is to be multiplied by both coverages. The adsorbate's atoms vibrate harmonically on a rigid slab, with imaginary modes and those under 50 cm⁻¹ raised to that, which understates the entropy of what is loosely bound. They leave out the layer's own vibrations and the entropy of its arrangements.", "°C": [200, 300, 400], "forward": {"rev-vdW-DF2_zero_point_change_to_the_top_eV": -0.08, "rev-vdW-DF2_prefactor_over_the_top_at_300_°C_per_s": "9.8e+11", "log10_rate_constant_per_s": {"rev-vdW-DF2": [8.9, 9.5, 9.9], "r²SCAN+rVV10": [8.6, 9.2, 9.6], "optB88-vdW": [8.6, 9.2, 9.7], "RPBE": [6.6, 7.5, 8.2], "range": [2.3, 2.0, 1.7], "range_without_RPBE": [0.3, 0.3, 0.3]}}, "backward": {"rev-vdW-DF2_zero_point_change_to_the_top_eV": -0.03, "rev-vdW-DF2_prefactor_over_the_top_at_300_°C_per_s": "1.3e+13", "log10_rate_constant_per_s": {"rev-vdW-DF2": [0.7, 2.9, 4.5], "r²SCAN+rVV10": [-1.2, 1.3, 3.1], "optB88-vdW": [0.8, 3.0, 4.5], "RPBE": [1.0, 3.2, 4.7], "range": [2.2, 1.9, 1.6], "range_without_RPBE": [2.0, 1.7, 1.4]}}, "from_the_gas": {"about": "Of an ideal gas that is trapped at every collision, and then either leaves or takes this step, on 15 sites a nm². It assumes a free way to where the path begins, which may be a ready hole in the layer, so the real chance may be orders of magnitude lower.", "collisions_per_site_and_s_at_10_Pa": [14000.0, 13000.0, 12000.0], "log10_chance_per_collision_if_the_way_in_is_free": {"rev-vdW-DF2": [0.0, 0.0, 0.0], "r²SCAN+rVV10": [0.0, 0.0, 0.0], "optB88-vdW": [0.0, 0.0, 0.0], "RPBE": [-6.3, -6.0, -5.7], "range": [6.3, 6.0, 5.7], "range_without_RPBE": [0.0, 0.0, 0.0]}}}, "in_rev-vdW-DF2": {"apart": {"N2H4*": "N to 1 Ir", "NH2*": "N to 2 Ir"}, "along_the_path": {"before": {"eV_against_the_top_on_the_structures_mesh": -0.17, "parting_N1–N4_Å": 1.49, "bonded": "N to 1 Ir (×2)"}, "top": {"eV_against_the_top_on_the_structures_mesh": 0.0, "parting_N1–N4_Å": 1.8, "bonded": "N to 1 Ir (×2)"}, "after": {"eV_against_the_top_on_the_structures_mesh": -0.64, "parting_N1–N4_Å": 2.87, "bonded": "N to 1 Ir (×2)"}}, "at_the_top": {"bonds_to_the_slab_Å": {"N1–Ir(s)": [2.04], "N4–Ir(s)": [2.04]}, "own_bonds_Å": {"N1–H2": 1.03, "N1–H3": 1.03, "N1–N4": 1.8, "N4–H5": 1.03, "N4–H6": 1.03}, "bader_charge_e": 0.03, "bader_charges_e": {"N1": -0.73, "H2": 0.37, "H3": 0.37, "N4": -0.73, "H5": 0.37, "H6": 0.37}, "work_function_eV": {"the_layer_alone": 4.2, "with_it": 3.14}, "wavenumbers_cm-1": "401i 159 180 243 449 493 590 645 868 919 940 959 1408 1436 3264 3279 3391 3398", "to_the_nearest_spectators_Å": ["H3–N(l) 2.64", "H2–N(l) 3.52", "N4–N(l) 3.63"], "structure_Å": "N1 0.00 0.00 1.96; H2 -0.62 -0.64 2.48; H3 0.86 0.19 2.49; N4 -0.88 1.57 1.96; H5 -1.73 1.40 2.51; H6 -0.23 2.21 2.45; Ir(s) 0.19 -0.40 -0.02; Ir(s) -1.14 1.93 -0.03; N(l) 2.97 1.18 1.23; N(l) -3.87 -1.18 1.24; N(l) -1.14 5.10 1.19"}}, "doubts": ["The barrier to getting through the layer from the gas has no estimate here, and may be what limits this step."], "run_times": ["a search for a fragment's layers with the learned potential PET-MAD (136 atoms): 1,955 s on 16 vCPUs (AMD EPYC).", "anneals by molecular dynamics, and relaxations with a learned potential, and not DFT (104 atoms): 105 s on one shared H100.", "relaxations with a learned potential, and not DFT (104 atoms): 1 s on one shared H100.", "rev-vdW-DF2 relaxation of a slab in our DFT code, 5 runs (104 atoms): 64 to 240 s each on 16 vCPUs (AMD EPYC, Intel Xeon).", "rev-vdW-DF2 single point on a slab in our DFT code, with a search for lower electronic states, 3 runs (104 to 110 atoms): 67 to 524 s each on 16 vCPUs (AMD EPYC).", "a search for a fragment's poses with the learned potential PET-MAD (102 atoms): 273 s on 16 vCPUs (AMD EPYC).", "a search for a step's saddles with the learned potential PET-MAD, 2 runs (102 to 110 atoms): 849 to 1,197 s each on 16 vCPUs (AMD EPYC, Intel Xeon).", "a search for a fragment's poses among spectators with the learned potential PET-MAD (110 atoms): 781 s on 16 vCPUs (Intel Xeon).", "rev-vdW-DF2 search for a saddle and its ends in our DFT code, with the learned potential PET-MAD choosing the steps (110 atoms): 1,415 s on 16 vCPUs (AMD EPYC).", "r²SCAN+rVV10 single point on a slab in our DFT code, with a search for lower electronic states, 2 runs (104 to 110 atoms): 235 to 749 s each on 16 vCPUs (AMD EPYC, Intel Xeon).", "optB88-vdW single point on a slab in our DFT code, with a search for lower electronic states, 2 runs (104 to 110 atoms): 59 to 129 s each on 16 vCPUs (AMD EPYC, Intel Xeon).", "RPBE single point on a slab in our DFT code, with a search for lower electronic states, 2 runs (104 to 110 atoms): 54 to 256 s each on 16 vCPUs (AMD EPYC, Intel Xeon).", "rev-vdW-DF2 force constants of an adsorbate by finite differences in our DFT code (110 atoms): 1,005 s on 16 vCPUs (Intel Xeon)."]}